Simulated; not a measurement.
{"formula": "ScCuB", "space_group": "Cmcm", "property": "plasma frequency and Fermi velocity", "method": {"name": "r²SCAN", "program": "The DFT code and BoltzTraP2 26.3.1", "known_error": "In our tests on 28 metals, its plasma frequencies missed the measured ones by 13% in the median and were mostly too high, most of all in the magnets Fe and FeSn, at 1.7 and 2.6 times the measured."}, "notes": ["BoltzTraP2 interpolated the bands from 450 irreducible k-points. The sums over the Fermi surface are at 300 K, without spin–orbit coupling. The plasma frequency is Drude's, unscreened. All electrons are taken to have one mean free path λ, which isn't calculated. Correlations that make electrons heavier are left out."], "structure": {"cell": {"a": 3.439, "b": 13.923, "c": 3.13}, "sites": [["Sc", "4c", 0, 0.0996, 0.25], ["Cu", "4c", 0, 0.2951, 0.25], ["B", "4c", 0, 0.4701, 0.25]], "relaxed_in": "r²SCAN", "starting_structure": "a calculated one from the Alexandria database"}, "values": {"plasma_frequency_eV": 4.13, "rms_fermi_velocity_1e5_m_per_s": 5.15, "resistivity_times_mean_free_path_1e-16_ohm_m2": 16.0, "lowest_plasma_frequency_eV": 1.88, "highest_plasma_frequency_eV": 5.07, "resistivity_times_mean_free_path_along_best_axis_1e-16_ohm_m2": 11.2, "resistivity_times_mean_free_path_along_worst_axis_1e-16_ohm_m2": 54.7}, "ground_state": {"method": "r²SCAN", "program": "dft", "energy_above_hull_meV_per_atom": 68, "magnetic_order": "none"}, "notes_on_the_results": {"notes": ["The plasma frequency is 5.07 eV along c, 4.70 along a and 1.88 along b, with a root mean square of 4.13. On their own k-mesh, these sums have 0.31 states per eV and atom at the Fermi level.", "The resistivity times λ is 11.2 × 10⁻¹⁶ Ω m² along a, 12.5 along c and 54.7 along b, with a harmonic mean of 16.0."]}, "run_times": {"this_property": ["r²SCAN single point with band energies, 2 runs (6 atoms, 576 k-points): 10 s (bands at 194 k-points) and 12 s (bands at 320 k-points) on 4 vCPUs (AMD EPYC).", "r²SCAN single point with band energies (6 atoms, 576 k-points, bands at 450 k-points): 8 s on 16 vCPUs (AMD EPYC).", "BoltzTraP2, band interpolation and Boltzmann transport, 2 runs (6 atoms, 4 bands): 8 s (450 irreducible k-points) and 9 s (194 irreducible k-points) on 4 vCPUs (AMD EPYC).", "Together these used 4.7 vCPU-minutes."]}}